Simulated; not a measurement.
{"formula": "Ag2Ga3Al4", "space_group": "C2/m", "property": "orbital make-up of the electronic states", "method": {"name": "r²SCAN, with Löwdin's projections of the states", "program": "our DFT code", "known_error": "In our tests on 61 crystals, our DFT code and VASP agreed within 0.05 eV on a centre and 1 point on a share nine times in ten, but another choice of orbitals often changes a share by 10 to 60% of itself, and typically moves a centre by 0.1 eV, or by 0.3 for an early metal's d and 0.7 for a metal's p."}, "notes": ["Our DFT code projects the states on free atoms' orbitals, made orthogonal by Löwdin's method, and our own script averages over energy, so counts and shares are approximate.", "A shell's centre is the mean energy of the middle 80% of its filled states, over all its element's atoms, and its marks are the means around their 10% and 90% points. Its count includes its share of the bonds, so a formally empty shell has one too.", "Energies are from the Fermi level, and states are counted down to −12 eV, or −17 for Ga 4s, Ga 4p and Al 3p. A shell may have gaps between its marks, so its centre is a mean and needn't be a level. Weight in a distant band can pull a mark far out, and the centre too.", "Densities of states are of both spins, and are converged to about 5%, except beside narrow peaks and in dips. Those at the Fermi level are averaged over about 0.1 eV, so beside a steep edge they take in its tail.", "The rest of the states lies in shells that aren't named, such as most elements' outer s, or in no orbital, as between the atoms. Most metals' empty p shells aren't projected on, so their neighbours' counts and shares take in part of that weight."], "values": {"filled_shells": {"Ag 4d": {"electrons_per_atom": 9.7, "centre_eV": -5.78, "lower_mark_eV": -6.9, "upper_mark_eV": -4.4}, "Ga 4s": {"electrons_per_atom": 1.2, "centre_eV": -5.77, "lower_mark_eV": -10.2, "upper_mark_eV": -1.0}, "Ga 4p": {"electrons_per_atom": 2.1, "centre_eV": -4.36, "lower_mark_eV": -8.9, "upper_mark_eV": -0.8}, "Al 3p": {"electrons_per_atom": 2.1, "centre_eV": -4.62, "lower_mark_eV": -9.2, "upper_mark_eV": -0.9}}, "states_at_the_fermi_level_per_eV_per_atom": 0.33, "mean_states_per_eV_per_atom_in_ranges_from_the_fermi_level": {"−1.5 to 0 eV": 0.31, "−0.3 to 0 eV": 0.31, "0 to 0.3 eV": 0.36, "0 to 1.5 eV": 0.35}, "shares_at_the_fermi_level_percent": {"Al 3p": 30, "Ga 4p": 27, "Ga 4s": 12, "Ag 4d": 5, "the rest": 26}, "states_at_the_fermi_level_per_eV_per_atom_of_its_element": {"Ag 4d": 0.067, "Ga 4s": 0.12, "Ga 4p": 0.27, "Al 3p": 0.22}}, "structure": {"cell": {"a": 12.437, "b": 2.899, "c": 8.483, "beta": 101.8}, "sites": [["Ag", "4i", 0.3294, 0, 0.7751], ["Ga", "2a", 0, 0, 0], ["Ga", "4i", 0.3398, 0, 0.4434], ["Al", "4i", -0.0001, 0, 0.6727], ["Al", "4i", 0.3325, 0, 0.1088]], "relaxed_in": "r²SCAN", "starting_structure": "a calculated one from the Alexandria database"}, "ground_state": {"method": "r²SCAN", "program": "our DFT code", "energy_above_hull_meV_per_atom": 83, "magnetic_order": "none"}, "notes_on_the_results": {"notes": ["Within 1.5 eV of the Fermi level the density of states, per eV and atom and averaged over about 0.1 eV, is highest (0.37) at +1.25 eV. Within 1.5 eV of the Fermi level it is lowest (0.30) at −0.40 eV."]}, "run_times": {"this_property": ["Our DFT code, r²SCAN single point with density of states (9 atoms, 845 k-points, 4,232-point k-mesh for the density of states): 47 s on 16 vCPUs (AMD EPYC)."]}}